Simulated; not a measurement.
{"material": "amorphous Ge₃₈Sb₁₉Se₄₃", "nominal_atomic_percent": {"Ge": 38.0, "Sb": 19.0, "Se": 43.0}, "how_its_cells_were_made": "A learned potential (a NEP) cooled 6 melts of about 100 atoms (starting temperature 1200 K) at 0.7 K/ps, under 0.3 GPa, and another, PET-MAD, annealed them. VASP, in r²SCAN+rVV10 without spin, then relaxed each glass's atoms and volume at 0 K. The melts were cooled under a load, which was chosen to bring six trial glasses near their measured densities. So fast a quench leaves more disorder than a real glass has, and the composition may really crystallise or unmix.", "cell": "Number 4 of 6. One cell's values scatter about the glass's.", "atoms_in_the_cell": {"Ge": 39, "Sb": 20, "Se": 44}, "structure": {"method": "A learned potential's quench, last relaxed in r²SCAN+rVV10 by our DFT code.", "cubic_cell_side_angstrom": 14.209, "positions_angstrom": {"Ge": [[3.44, 10.22, 7.37], [8.13, 0.57, 7.05], [5.35, 6.1, 8.95], [11.83, 12.53, 1.42], [5.48, 0.14, 4.63], [0.56, 3.36, 9.22], [1.24, 5.65, 10.24], [7.09, 11.17, 6.16], [9.95, 5.66, 0.25], [11.41, 14.21, 12.34], [3.63, 5.18, 13.94], [7.5, 3.47, 9.17], [6.08, 3.51, 13.57], [13.71, 7.33, 7.97], [13.66, 0.89, 6.93], [4.38, 9.93, 3.85], [4.71, 10.8, 12.35], [7.23, 12.03, 0.21], [13.03, 7.05, 5.65], [3.78, 7.7, 14.03], [12.54, 9.29, 4.81], [9.47, 6.33, 7.52], [11.37, 10.1, 1.29], [9.45, 6.81, 3.69], [0.47, 5.61, 4.52], [1.75, 11.17, 5.83], [4.08, 2.85, 9.65], [7.04, 0.39, 0.98], [12.6, 10.53, 10.55], [9.51, 3.42, 1.24], [1.57, 2.0, 3.98], [10.99, 10.21, 12.99], [0.99, 3.2, 1.96], [6.76, 8.79, 6.69], [14.11, 9.63, 8.78], [4.99, 8.99, 1.59], [0.71, 0.1, 10.76], [11.85, 2.61, 4.08], [2.86, 4.87, 2.07]], "Sb": [[2.46, 9.07, 9.57], [9.43, 10.99, 2.95], [6.21, 11.88, 3.79], [9.32, 12.28, 6.95], [14.19, 13.64, 0.76], [2.22, 3.93, 5.73], [9.92, 9.16, 5.04], [13.45, 11.13, 6.6], [7.8, 0.93, 3.55], [13.62, 2.15, 0.04], [10.84, 2.6, 8.63], [5.52, 11.77, 8.2], [9.05, 11.24, 9.65], [0.11, 7.13, 0.5], [7.95, 3.82, 3.35], [3.04, 14.05, 3.59], [8.7, 0.97, 9.78], [10.89, 7.11, 11.0], [7.68, 6.99, 13.8], [3.91, 0.21, 12.75]], "Se": [[6.58, 12.24, 11.98], [11.2, 0.9, 6.73], [8.93, 3.88, 7.19], [6.7, 9.25, 9.01], [13.32, 4.43, 2.9], [13.37, 9.58, 2.57], [2.85, 11.43, 11.02], [7.44, 5.61, 10.27], [7.32, 8.47, 1.76], [13.68, 0.83, 4.34], [3.69, 4.93, 10.73], [7.29, 6.54, 6.21], [2.09, 10.44, 3.59], [11.33, 1.87, 1.66], [11.39, 5.06, 12.69], [8.32, 2.03, 13.81], [1.7, 6.9, 2.82], [11.09, 7.01, 1.84], [13.55, 12.8, 12.57], [5.4, 1.27, 10.86], [4.18, 4.37, 3.96], [1.81, 6.56, 7.9], [5.39, 3.72, 7.83], [2.36, 13.47, 6.0], [10.9, 9.48, 9.04], [5.1, 8.46, 12.15], [9.97, 12.94, 13.96], [11.02, 5.73, 5.45], [12.87, 8.43, 12.11], [10.86, 13.25, 10.07], [8.91, 8.97, 12.51], [13.74, 3.44, 7.02], [2.29, 1.72, 8.64], [6.44, 4.82, 1.48], [1.81, 1.7, 12.42], [13.23, 1.96, 10.46], [11.11, 12.9, 3.67], [5.57, 0.23, 7.03], [4.6, 11.25, 0.56], [4.78, 1.61, 0.64], [12.49, 5.76, 9.28], [4.37, 8.46, 5.88], [1.22, 5.19, 13.37], [1.77, 8.98, 13.98]]}}, "density": {"method": "The volume that VASP's r²SCAN+rVV10 gave after the learned potential's quench.", "known_error": "It was about 4% under the measured density in 32 chalcogenide glasses and films.", "g_per_cm3": 5.06}, "thermal_conductivity": {"method": "Calculated by the harmonic theory of Allen and Feldman, in r²SCAN+rVV10 without spin, by our plane-wave PAW DFT code. That relaxed the cell's atoms again at its volume, to 0.003 eV/Å, and found its force constants by perturbation theory, at 300 eV and Γ. They were interpolated to 4×4×4 wavevectors, with the long-ranged forces of the Born charges. A mode's diffusivity sums its couplings to the others by the heat flux, and we gave that sum's delta function a Gaussian's standard deviation of 0.39 meV, which is four spacings of the lower half of the modes. The modes have Bose–Einstein statistics, and the structure is frozen at every temperature. Anharmonicity, the long free paths of sound waves, any electrons' heat and a film's interfaces are left out.", "known_error": "It usually reads low, and it failed its check on changes. For about 35 chalcogenide glasses and films at room temperature, it gave a median of about 0.75 of the measured value, and 0.6 to 1.15 for eight in ten. Most bulk selenides read about 0.7, as did Ge₂Sb₂Te₅, the best-measured film, while one laboratory's films and two Te-rich glasses mostly read high. It followed the changes among bulk Ge–Ga–Se glasses, but among like tellurides it did worse than assuming none. Other temperatures are unchecked, and many such glasses soften or crystallise below 600 K.", "at_300_k_w_per_m_k": 0.173, "along_x_y_and_z_at_300_k_w_per_m_k": [0.194, 0.165, 0.16], "by_temperature_w_per_m_k": {"100 K": 0.156, "150 K": 0.166, "200 K": 0.17, "250 K": 0.172, "300 K": 0.173, "400 K": 0.174, "500 K": 0.175, "600 K": 0.175}}, "dielectric_response": {"method": "Perturbation theory in r²SCAN+rVV10 by our DFT code, on one shifted k-point, with the ions' part from the harmonic modes at Γ. One soft mode can dominate that part in a cell.", "known_error": "These weren't checked against measurements, and defect levels in a quenched cell's gap can inflate them. In 99 chalcogenide cells the electronic constant was a median 6% above that of a method in VASP, and the static one 9%. In this cell, the program warned that the k-points may be too few for this response.", "electronic_dielectric_constant": 12.5, "static_dielectric_constant": 22.7, "mean_born_charges_e": {"Ge": 1.73, "Sb": 1.44, "Se": -2.19}}, "run_times": ["r²SCAN+rVV10 relaxation, perturbation theory with a field and Allen–Feldman sums in our DFT code (103 atoms): 1,151 s on 16 vCPUs (AMD EPYC)."]}